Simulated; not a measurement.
{"formula": "TaVAl2", "space_group": "P4/mmm", "property": "orbital make-up of the electronic states", "method": {"name": "r²SCAN, with Löwdin's projections of the states", "program": "our DFT code", "known_error": "In our tests on 61 crystals, our DFT code and VASP agreed within 0.05 eV on a centre and 1 point on a share nine times in ten, but another choice of orbitals often changes a share by 10 to 60% of itself, and typically moves a centre by 0.1 eV, or by 0.3 for an early metal's d and 0.7 for a metal's p."}, "notes": ["Our DFT code projects the states on free atoms' orbitals, made orthogonal by Löwdin's method, and our own script averages over energy, so counts and shares are approximate.", "A shell's centre is the mean energy of the middle 80% of its filled states, over all its element's atoms, and its marks are the means around their 10% and 90% points. Its count includes its share of the bonds, so a formally empty shell has one too.", "Energies are from the Fermi level, and states are counted down to −17 eV. A shell may have gaps between its marks, so its centre is a mean and needn't be a level. Weight in a distant band can pull a mark far out, and the centre too.", "Densities of states are of both spins, and are converged to about 5%, except beside narrow peaks and in dips. Those at the Fermi level are averaged over about 0.1 eV, so beside a steep edge they take in its tail.", "The rest of the states lies in shells that aren't named, such as most elements' outer s, or in no orbital, as between the atoms. Most metals' empty p shells aren't projected on, so their neighbours' counts and shares take in part of that weight.", "These states are calculated without spin–orbit coupling, which would split Ta 5d."], "caution": "The crystal's structure or ground state is in some doubt; see the notes after the results.", "values": {"filled_shells": {"Ta 5d": {"electrons_per_atom": 4.3, "centre_eV": -2.4, "lower_mark_eV": -5.2, "upper_mark_eV": -0.7}, "V 3d": {"electrons_per_atom": 3.9, "centre_eV": -1.68, "lower_mark_eV": -4.0, "upper_mark_eV": -0.4}, "Al 3p": {"electrons_per_atom": 2.3, "centre_eV": -3.7, "lower_mark_eV": -7.4, "upper_mark_eV": -1.2}}, "states_at_the_fermi_level_per_eV_per_atom": 0.39, "mean_states_per_eV_per_atom_in_ranges_from_the_fermi_level": {"−1.5 to 0 eV": 0.66, "−0.3 to 0 eV": 0.4, "0 to 0.3 eV": 0.43, "0 to 1.5 eV": 0.73}, "shares_at_the_fermi_level_percent": {"V 3d": 45, "Ta 5d": 29, "Al 3p": 14, "the rest": 12}, "states_at_the_fermi_level_per_eV_per_atom_of_its_element": {"Ta 5d": 0.44, "V 3d": 0.7, "Al 3p": 0.11}}, "structure": {"cell": {"a": 3.876, "c": 4.11}, "sites": [["Ta", "1a", 0, 0, 0], ["V", "1c", 0.5, 0.5, 0], ["Al", "2e", 0, 0.5, 0.5]], "relaxed_in": "r²SCAN", "starting_structure": "a calculated one from the Alexandria database"}, "ground_state": {"method": "r²SCAN", "program": "our DFT code", "energy_above_hull_meV_per_atom": 59, "magnetic_order": "antiferromagnetic"}, "notes_on_the_results": {"notes": ["Within 1.5 eV of the Fermi level the density of states, per eV and atom and averaged over about 0.1 eV, is highest (1.08) at +1.10 eV. Within 1.5 eV of the Fermi level it is lowest (0.38) at +0.05 eV.", "The remaining notes are on the crystal's structure and ground state.", "Only some starts reach its moments, and DFT often gives such a metal moments that the real one lacks, so this one's may not be real."]}, "run_times": {"this_property": ["Our DFT code, r²SCAN single point with density of states (8 atoms, 441 k-points, 2,304-point k-mesh for the density of states, spin-polarised): 17 s on 16 vCPUs (Intel Xeon)."]}}